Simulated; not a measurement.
{"formula": "Y3SeBr4Cl3", "space_group": "P3m1", "property": "spin–orbit splittings at the band edges", "method": {"name": "r²SCAN with spin–orbit coupling", "program": "dft", "known_error": "In our tests on 11 semiconductors with no atom heavier than tellurium, r²SCAN's split-off energies were typically 5% under the measured ones (in Carrier and Wei, arXiv:cond-mat/0403409), while its gaps are usually too narrow, and its spin splittings have had only one test against measurement (Sakano et al., arXiv:1205.3005)."}, "notes": ["The bands, and so the gap, were made self-consistent with spin–orbit coupling, with no atom moved.", "Coordinates of k are in the reciprocal axes of the conventional cell.", "The remaining notes are on the crystal's structure and ground state.", "The gap of a halide in r²SCAN+rVV10 is typically 25 to 35% too narrow, by our tests."], "structure": {"cell": {"a": 8.092, "c": 6.175}, "sites": [["Y", "3d", 0.1593, 0.8407, 0], ["Se", "1a", 0, 0, 0.2587], ["Br", "1b", "1/3", "2/3", 0.7343], ["Br", "3d", 0.4981, 0.5019, 0.2404], ["Cl", "3d", 0.8441, 0.1559, 0.7622]], "relaxed_in": "r²SCAN+rVV10", "starting_structure": "a calculated one from the Open Quantum Materials Database"}, "values": {"r²SCAN_gap_without_the_coupling_eV": 3.57, "r²SCAN_gap_with_the_coupling_eV": 3.49, "valence_top_at": "near k = (0.08, 0.08, 0)", "conduction_bottom_at": "Γ", "valence_spin_splitting_meV": 48, "conduction_spin_splitting_meV": 0, "conduction_spin_splitting_coefficient_α_eV_Å": "under 0.05"}, "ground_state": {"method": "r²SCAN+rVV10", "program": "dft", "energy_above_hull_meV_per_atom": 45, "magnetic_order": "none"}, "notes_on_the_results": {"notes": ["Without the coupling, the conduction edge at Γ has three levels within 271 meV. With it, the second pair of levels there lies 5.6 meV higher than the first, and the third 274 meV higher. The closest fit to one threefold level has a split-off energy of 8.3 meV. That doesn't count as a value, since unrelated levels can fit so small an energy by chance.", "Without the coupling, the valence edge isn't a threefold level that lies clear of the other bands, so it gets no split-off energy.", "Spins at the valence edge: the band's two branches lie 48 meV apart. The edge lies 0.129 Å⁻¹ from Γ, where time reversal makes them meet, and 25 meV higher than the band there. The mean of the two branches is higher at the edge too, and without the coupling the edge already lies 0.16 Å⁻¹ from Γ. So it has been moved by something besides the splitting, and no linear coefficient describes it. Close to Γ the band's branches part by 2αk, with α of 0.31 eV Å across [0 0 1] and next to nothing along it, which doesn't count as the edge's.", "Spins at the conduction edge: the band's two branches lie within 1 meV of each other. Near Γ they have no splitting that is linear in k, or one with a coefficient under 0.05 eV Å. The fit gives about 0.022, which is too small to be resolved here."]}, "run_times": {"this_property": ["r²SCAN single point, 2 runs (11 atoms): 14 s (36 k-points) and 25 s (150 k-points) on 4 vCPUs (Intel Xeon).", "r²SCAN single point with band energies (11 atoms, 36 k-points, bands at 57 k-points): 5 s on 16 vCPUs (AMD EPYC).", "r²SCAN single point with band energies (11 atoms, 36 k-points, bands at 19 k-points): 26 s on 4 vCPUs (Intel Xeon).", "r²SCAN+SOC single point with band energies (11 atoms, 36 k-points, with a search for the band edges over many further k-points): 17 s on 16 vCPUs (AMD EPYC).", "Together these used 10 vCPU-minutes."]}}